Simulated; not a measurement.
{"formula": "Ba3Ti2MoO9", "space_group": "C2/m", "property": "band gap", "method": {"name": "HSE06, without phonons or spin–orbit coupling", "program": "dft", "known_error": "In our one test on a magnet of a 4d or 5d metal HSE06's gap was about 2 eV wider than the measured one, and in 44 magnetic insulators of 3d metals it missed by 0.7 eV on average."}, "notes": ["Those differ slightly, which adds to the error of any difference between the runs, and can by itself fail a check.", "Whether the gap is direct is judged in the zone of the magnetic cell, which is twice as large as the crystal's primitive cell and folds its bands.", "An atomic sphere holds only a third to three quarters of a 4d or 5d ion's spin.", "The remaining notes are on the crystal's structure and ground state.", "The gap in r²SCAN+U may be too narrow, but a U on Mo or W can also open a gap in a crystal that is really a metal.", "r²SCAN+U can choose the wrong magnetic order, or give one to a crystal that really has none.", "With a U, an order of the d orbitals can distort a crystal far more than it really does."], "caution": "Some of these results are doubtful; see the notes after them.", "values": {"band_gap_eV": 0.76, "gap_type": "indirect, but nearly direct", "least_direct_gap_eV": 0.78, "sizes_of_the_largest_moments_within_atomic_spheres_μB": {"Mo": 1}}, "structure": {"cell": {"a": 9.897, "b": 5.672, "c": 6.98, "beta": 90.66}, "sites": [["Ba", "2a", 0, 0, 0], ["Ba", "4i", 0.3334, 0, 0.6683], ["Ti", "4i", 0.3314, 0, 0.1642], ["Mo", "2c", 0, 0, 0.5], ["O", "2b", 0, 0.5, 0], ["O", "4e", 0.25, 0.25, 0], ["O", "4i", 0.1735, 0, 0.3262], ["O", "8j", 0.0825, 0.2515, 0.6687]], "relaxed_in": "r²SCAN+U (U = 1.4 eV on Ti and 2.7 eV on Mo)", "starting_structure": "a calculated one from the Alexandria database"}, "ground_state": {"method": "r²SCAN+U", "program": "dft", "energy_above_hull_meV_per_atom": 4, "band_gap_eV": 0.64, "magnetic_order": "antiferromagnetic"}, "notes_on_the_results": {"notes": ["HSE06 can hold up moments and open a false gap in a compound of a 4d or 5d metal that is really a metal, as many ruthenates and molybdates are.", "The remaining notes are on the crystal's structure and ground state.", "The crystal's relaxation began in space group P-3m1 with 15 atoms in the primitive cell, and didn't keep that symmetry."]}, "run_times": {"this_property": ["HSE06 single point with band energies (30 atoms, 24 k-points, bands at 6 k-points, spin-polarised): 2.2 min on 16 vCPUs (AMD EPYC).", "PBEsol+U single point, 2 runs (30 atoms, 8 k-points, spin-polarised): 15 to 18 s each on 4 vCPUs (AMD EPYC).", "PBEsol+U search for the lowest filling of the orbitals (30 atoms, 8 k-points, spin-polarised, light settings): 1.9 min on 4 vCPUs (AMD EPYC).", "HSE06 single point with band energies (30 atoms, 24 k-points, bands at 6 k-points, spin-polarised): 19 min on 16 vCPUs (AMD EPYC).", "Together these used 5.8 vCPU-hours."]}}